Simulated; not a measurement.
{"material": "amorphous In₆₀Ga₄₀ oxide", "family": "amorphous oxide semiconductors", "design": {"base": "In", "second": "Ga", "second_percent": 40, "third": null, "third_percent": 0, "fourth": null, "fourth_percent": 0}, "nominal_atomic_percent": {"Ga": 16.0, "In": 24.0, "O": 60.0}, "method": "One cell of this glass, which learned potentials quenched from the melt and DFT then relaxed. One cell's values scatter about the glass's. Springs kept the hot anions from pairing. So fast a quench leaves more disorder than a real glass has, and the composition may really crystallise or unmix. VASP then calculated the cells in r²SCAN+rVV10 at one k-point, without spin. A cell counts as relaxed if no force is over 0.15 eV/Å. A learned potential proposes how the ions follow a strain or a field, and directions in which it slides are pinned. That can leave one cell's modulus a fifth too high. The moduli are Voigt's averages, an upper bound. Neighbours are counted within 1.32 times the cation's usual distance to its three nearest anions, and their means are over the cations. The mean bond length averages each kind of bond's median. The formation energy is from the elements' crystals and molecules, whose runs had their own cutoff and k-meshes, with no correction. The electrons' responses are plain r²SCAN's. ε∞ is from our DFT code, by perturbation theory on a 3×3×3 mesh, with the cells as VASP had relaxed them. The ions' part of κ is VASP's, with Born charges from a finite field at one k-point. The spectrum is VASP's, of independent electrons on a 3×3×3 mesh, with the empty bands raised by HSE06's shift. Tauc's line is fitted where α is 30,000 to 200,000 per cm, and no gap is given where it ends well below the cells' lowest transitions. The index is at 633 nm, from our DFT code's ε∞, with that spectrum's dispersion.", "check_against_measurements": {"summary": "Against measurements on dense films and bulk glasses of oxides and oxynitrides, this method's mean error, and its root-mean-square error in a change, were: density 1% low and 5% (45 cases); Young's modulus 18% low and 21% (29 cases); index 1% high and 3% (34 cases); dielectric constant κ 3% low and 37% (76 cases); Tauc gap 13% low and 23% (31 cases, and 1 with no value). Over amorphous materials of all sorts, they were 1% high and 2% for 50 bond lengths, and 1% high and 13% for 53 coordination numbers. No formation energy or thermal conductivity was compared. Those cases had ε∞ from VASP's finite field at one k-point, so the index and κ with our DFT code's ε∞ haven't been compared with measurements.", "properties": {"density": {"bar": "met", "least_change_taken_as_resolved": "12%"}, "Young's modulus": {"bar": "missed, with an error in a change of 21% (23% among films), against a bar of 11% and 64% for predicting no change", "least_change_taken_as_resolved": "26%"}, "refractive index": {"bar": "missed, with an error in a change of 4.1% among films, against a bar of 3.5% and 19% for predicting no change", "least_change_taken_as_resolved": "7%"}, "dielectric constant κ": {"bar": "missed, with an error in a change of 37% (45% among films), against a bar of 15% and 90% for predicting no change", "least_change_taken_as_resolved": "57%"}, "mean bond length": {"bar": "missed, with an error in a change of 2.7% among films, against a bar of 2% and 22% for predicting no change", "least_change_taken_as_resolved": "4%"}, "mean coordination number": {"bar": "missed, with an error in a change of 13% (15% among films), against a bar of 10% and 69% for predicting no change", "least_change_taken_as_resolved": "17%"}}}, "atoms_in_the_cell": {"Ga": 16, "In": 24, "O": 60}, "density_g_per_cm3": 6.483, "youngs_modulus_gpa": 117.348, "mean_coordination": 5.35, "mean_bond_length_angstrom": 2.073, "formation_energy_ev_per_atom": -1.882, "static_dielectric_constant": 15.479, "refractive_index": 2.124, "bulk_modulus_gpa": 122.739, "shear_modulus_gpa": 43.765, "electronic_dielectric_constant": 4.276, "hse06_gap_between_levels_at_gamma_ev": 2.322, "failures": [], "structure_from_the_learned_potential": {"cubic_cell_side_angstrom": 10.759, "positions_angstrom": {"Ga": [[0.569, 8.924, 6.935], [8.532, 4.663, 2.647], [2.62, 0.036, 7.176], [7.07, 7.181, 4.208], [4.285, 8.765, 7.879], [7.927, 1.382, 3.645], [4.725, 6.527, 9.789], [0.552, 5.396, 1.366], [1.619, 8.586, 1.716], [6.431, 9.653, 3.028], [8.717, 8.585, 9.174], [9.797, 5.847, 8.404], [2.526, 5.945, 3.79], [7.535, 4.922, 10.168], [4.352, 1.427, 8.98], [5.192, 3.861, 7.965]], "In": [[3.75, 4.09, 1.012], [1.542, 0.351, 10.167], [7.44, 1.262, 8.866], [2.534, 3.089, 5.614], [5.453, 1.033, 5.631], [10.654, 1.401, 7.288], [3.592, 9.17, 4.608], [10.34, 5.909, 5.016], [6.772, 6.409, 7.298], [5.666, 3.782, 3.724], [8.217, 3.602, 6.131], [3.279, 1.091, 2.636], [4.562, 9.746, 0.171], [4.86, 7.129, 2.086], [0.1, 2.622, 3.525], [9.438, 10.661, 1.283], [9.052, 7.487, 1.519], [6.613, 1.968, 0.888], [2.822, 6.341, 6.858], [1.345, 7.42, 9.564], [0.228, 9.763, 4.2], [10.138, 2.821, 10.634], [2.1, 4.09, 8.995], [8.162, 9.582, 6.185]], "O": [[0.878, 5.634, 8.109], [3.347, 8.173, 1.102], [3.524, 10.47, 8.896], [8.717, 9.028, 0.155], [5.925, 8.858, 1.423], [5.044, 5.694, 0.631], [3.454, 4.371, 7.19], [4.825, 7.19, 7.067], [3.029, 6.126, 9.32], [0.789, 2.384, 9.084], [7.841, 9.914, 8.204], [7.35, 0.36, 2.171], [10.228, 3.872, 1.751], [7.002, 2.38, 4.895], [8.701, 2.007, 7.382], [8.133, 6.798, 8.939], [10.641, 6.584, 0.139], [5.688, 1.932, 7.675], [1.564, 5.003, 5.061], [7.093, 10.584, 4.772], [10.318, 8.024, 8.305], [2.324, 8.247, 7.733], [4.436, 10.042, 6.468], [7.016, 5.407, 3.778], [1.798, 4.299, 0.408], [0.932, 10.563, 8.147], [3.028, 1.778, 7.323], [7.944, 8.407, 3.164], [1.185, 9.131, 10.719], [10.527, 9.016, 2.282], [5.736, 0.681, 10.126], [6.352, 4.474, 6.588], [4.052, 5.21, 3.036], [7.908, 5.661, 1.063], [1.863, 9.987, 5.707], [6.83, 3.206, 9.997], [0.325, 1.162, 0.894], [2.13, 9.853, 3.084], [4.359, 2.597, 4.827], [5.108, 8.301, 9.471], [9.727, 6.123, 3.003], [9.246, 4.404, 9.484], [7.635, 7.629, 5.89], [1.577, 6.611, 2.37], [2.933, 7.265, 4.963], [0.635, 2.281, 5.625], [9.717, 0.844, 3.428], [5.411, 8.044, 3.922], [4.75, 10.725, 3.661], [0.1, 7.895, 5.4], [8.614, 1.325, 10.621], [5.942, 5.363, 8.98], [2.119, 2.646, 3.291], [9.136, 5.415, 6.697], [9.409, 3.927, 4.376], [3.266, 0.612, 0.617], [4.865, 2.638, 1.978], [7.588, 3.012, 2.48], [4.004, 3.188, 9.575], [10.064, 10.286, 6.096]]}}, "structure_relaxed_by_dft": {"cubic_cell_side_angstrom": 10.736, "positions_angstrom": {"Ga": [[0.558, 8.914, 6.931], [8.523, 4.652, 2.636], [2.615, 0.032, 7.168], [7.047, 7.162, 4.208], [4.275, 8.744, 7.868], [7.918, 1.379, 3.637], [4.715, 6.508, 9.77], [0.521, 5.398, 1.376], [1.619, 8.571, 1.706], [6.42, 9.64, 3.031], [8.664, 8.555, 9.161], [9.778, 5.847, 8.395], [2.521, 5.928, 3.777], [7.513, 4.928, 10.141], [4.346, 1.42, 8.991], [5.167, 3.839, 7.924]], "In": [[3.729, 4.071, 1.019], [1.537, 0.371, 10.148], [7.43, 1.251, 8.847], [2.527, 3.083, 5.602], [5.454, 1.022, 5.629], [10.632, 1.402, 7.27], [3.592, 9.151, 4.593], [10.304, 5.907, 5.01], [6.74, 6.38, 7.278], [5.655, 3.773, 3.742], [8.201, 3.6, 6.115], [3.277, 1.096, 2.621], [4.573, 9.722, 0.175], [4.857, 7.1, 2.079], [0.11, 2.624, 3.51], [9.432, 10.646, 1.284], [9.02, 7.486, 1.521], [6.602, 1.969, 0.89], [2.784, 6.326, 6.836], [1.345, 7.413, 9.555], [0.229, 9.759, 4.187], [10.122, 2.818, 10.614], [2.092, 4.073, 8.976], [8.159, 9.552, 6.16]], "O": [[0.882, 5.608, 8.058], [3.356, 8.153, 1.078], [3.523, 10.43, 8.88], [8.702, 9.025, 0.157], [5.936, 8.818, 1.421], [5.046, 5.66, 0.632], [3.437, 4.36, 7.166], [4.789, 7.155, 7.053], [3.009, 6.108, 9.314], [0.786, 2.37, 9.067], [7.812, 9.896, 8.175], [7.342, 0.358, 2.156], [10.193, 3.849, 1.75], [6.989, 2.371, 4.894], [8.681, 2.008, 7.364], [8.082, 6.764, 8.951], [10.603, 6.582, 0.124], [5.673, 1.92, 7.66], [1.545, 4.993, 5.047], [7.08, 10.555, 4.76], [10.272, 7.986, 8.289], [2.307, 8.234, 7.722], [4.434, 10.02, 6.451], [7.016, 5.391, 3.764], [1.776, 4.291, 0.41], [0.917, 10.533, 8.142], [3.003, 1.783, 7.321], [7.947, 8.39, 3.181], [1.185, 9.131, 10.691], [10.507, 8.99, 2.282], [5.742, 0.667, 10.114], [6.315, 4.459, 6.524], [4.06, 5.192, 3.045], [7.887, 5.664, 1.069], [1.862, 9.976, 5.68], [6.836, 3.192, 9.973], [0.348, 1.174, 0.925], [2.139, 9.845, 3.064], [4.346, 2.573, 4.828], [5.131, 8.28, 9.451], [9.761, 6.108, 2.965], [9.24, 4.401, 9.474], [7.601, 7.614, 5.895], [1.606, 6.608, 2.337], [2.914, 7.256, 4.949], [0.63, 2.279, 5.604], [9.711, 0.838, 3.427], [5.392, 8.026, 3.918], [4.749, 10.707, 3.643], [0.069, 7.892, 5.388], [8.625, 1.309, 10.58], [5.913, 5.327, 8.944], [2.13, 2.666, 3.274], [9.089, 5.424, 6.69], [9.394, 3.929, 4.37], [3.272, 0.627, 0.599], [4.858, 2.63, 1.984], [7.576, 3.002, 2.47], [3.991, 3.183, 9.573], [10.043, 10.289, 6.082]]}}, "run_times": ["r²SCAN response to a field in our DFT code, 4 runs (100 atoms): 27 to 30 s each on one H100."]}